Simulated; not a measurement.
{"formula": "Rh5IrPt4", "space_group": "P4/mmm", "property": "Bader charges", "method": {"name": "r²SCAN, with Bader's analysis of the density", "program": "our DFT code", "known_error": "In our tests on over 100 crystals, our DFT code's and VASP's mean charges of an element differed by 0.01 e in the median, and by about 0.3 e at most, in perchlorates, where our DFT code's match a calculation with all the electrons."}, "notes": ["Sites are numbered by element in the order of the structure's list, and are given only where an element's atoms differ by 0.05 e or more.", "A Bader charge is not an oxidation state: in a salt it's usually smaller, and in an alloy it also counts how the atoms share the space.", "Our own script averages the atoms' charges, and gives any maximum of the density on a bond between two like atoms of a non-metal or metalloid to those atoms.", "Electrons between the atoms, as in an electride, count as an atom's unless the density has a maximum there.", "The values leave out spin–orbit coupling."], "caution": "The crystal's structure or ground state is in some doubt; see the notes after the results.", "values": {"mean_charges_e": {"Rh": 0.18, "Ir": -0.05, "Pt": -0.21}, "charges_of_unlike_sites_e": {"Rh1": 0.19, "Rh2": 0.2, "Rh3": 0.14}, "mean_basin_volumes_Å3": {"Rh": 13.4, "Ir": 14.7, "Pt": 15.6}}, "structure": {"cell": {"a": 2.725, "c": 19.418}, "sites": [["Rh", "1a", 0, 0, 0], ["Rh", "2g", 0, 0, 0.2006], ["Rh", "2g", 0, 0, 0.4045], ["Ir", "1d", 0.5, 0.5, 0.5], ["Pt", "2h", 0.5, 0.5, 0.1003], ["Pt", "2h", 0.5, 0.5, 0.3015]], "relaxed_in": "r²SCAN", "starting_structure": "a calculated one from the Alexandria database"}, "ground_state": {"method": "r²SCAN", "program": "our DFT code", "energy_above_hull_meV_per_atom": 8, "magnetic_order": "ferrimagnetic", "kind_of_order_is_decided_in_this_method": false}, "notes_on_the_results": {"notes": ["The remaining notes are on the crystal's structure and ground state.", "The magnetic order is undecided, since the lowest states are too close to rank with confidence. DFT often gives a metal weak moments that the real one lacks, so this one's may not be real.", "The moments vanish in a run with spin–orbit coupling, so the magnetic order that is given may exist only without it."]}, "run_times": {"this_property": ["Our DFT code, r²SCAN single point with Bader charges (10 atoms, 676 k-points, spin-polarised): 36 s on 16 vCPUs (AMD EPYC)."]}}